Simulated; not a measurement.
{"formula": "V2SnC", "space_group": "R-3m", "property": "Mössbauer parameters", "of": {"nucleus": "119Sn"}, "method": {"name": "r²SCAN", "program": "dft", "known_error": "In our tests its isomer shifts missed 27 measured ones by 0.12 mm/s on average, and its splittings were typically a quarter off, and too large for tin(II)."}, "notes": ["The parameters are for atoms at rest. Velocities are for the γ ray of 23.87 keV. The splitting has the sign of eQVzz, for the excited level's tabulated quadrupole moment Q of −132 mb (Stone, IAEA, INDC(NDS)-0833, 2021).", "The hyperfine field rests on the calculated magnetic order, leaves out its orbital and dipolar parts, and isn't given as a value. At Sb in Pd₂MnSb it was 15% too large (Phys. Rev. C 13, OSTI 7362589).", "The isomer shift is against CaSnO₃ or SnO₂, from the density at the nucleus by a straight line that is fitted to the measured shifts of 27 sites. How well it ranks similar crystals hasn't been tested.", "Spin–orbit coupling is left out, which can move the gradients at and beside Sn. In our tests it moved some heavy elements' by next to nothing, and Bi's in Bi₂Se₃ by over half.", "The gradients are those of the magnetic state, whose order, uneven filling of the orbitals or slight distortion can give a site a gradient or an asymmetry that the structure's symmetry forbids.", "The remaining notes are on the crystal's structure and ground state.", "r²SCAN puts grey tin, the reference for Sn, about 0.1 eV per atom too far below white tin, the metal (against the real difference in Mehl et al., arXiv:2010.07168). So a metal's formation energy can be about 0.1 eV too high for each Sn atom, as our fit to measured intermetallics also finds, with a wide scatter. That changes its energy above the hull only where elemental Sn is a competing phase.", "r²SCAN can give a metal moments that are too large, or that the real one lacks, and can choose the wrong order."], "caution": "The crystal's structure or ground state is in some doubt; see the notes after the results.", "values": {"sites": {"Sn": {"isomer_shift_mm_per_s": 2.01, "quadrupole_splitting_mm_per_s": 2.29, "Vzz_1e21_V_per_m2": -27.6, "asymmetry": 0.0, "Vzz_axis": "along c", "contact_hyperfine_field_T": null}}}, "structure": {"cell": {"a": 3.099, "c": 19.867}, "sites": [["V", "6c", 0, 0, 0.2168], ["Sn", "3a", 0, 0, 0], ["C", "3b", 0, 0, 0.5]], "relaxed_in": "r²SCAN", "starting_structure": "a calculated one from the Alexandria database"}, "ground_state": {"method": "r²SCAN", "program": "dft", "energy_above_hull_meV_per_atom": 58, "magnetic_order": "antiferromagnetic"}, "notes_on_the_results": {"notes": ["At Sn the calculation gives a contact hyperfine field of size 13.3 T.", "By Löwdin's projections, Sn's valence shell holds 1.45 s and 2.86 p electrons, of which the p orbital along the axis of Vzz holds 1.23 electrons, and the two across it 0.81 each on average. These counts move charge from anions to cations, so they compare only between sites with like neighbours, and to about 0.03 electron. In our tests such counts followed large changes of a gradient, but not always those of about 10%. In a few test crystals an s electron was worth about +3.6 mm/s of shift, and a p electron −0.4.", "The remaining notes are on the crystal's structure and ground state.", "The crystal's relaxation began in space group C2/m with 4 atoms in the primitive cell, and ended within 0.03 Å of the higher symmetry of space group R-3m.", "Another structure of this formula, one built by analogy with a form of Nb₂SnC, in space group P6_3/mmc, lies 13 meV per atom below the crystal."]}, "run_times": {"this_property": ["r²SCAN single point with electric field gradients, 2 runs (8 atoms, spin-polarised): 36 s (1,800 k-points) and 63 s (4,056 k-points) on 16 vCPUs (Intel Xeon).", "r²SCAN single point (8 atoms, 768 k-points, spin-polarised): 26 s on 16 vCPUs (Intel Xeon).", "Together these used 33 vCPU-minutes."]}}